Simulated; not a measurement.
{"formula": "LaMg11Zn", "space_group": "C2/m", "property": "electric field gradients and quadrupole couplings", "method": {"name": "r²SCAN", "program": "dft", "known_error": "In our tests on 74 crystals, 83 quadrupole couplings of various elements lay typically 10% from the measured ones, and within 25% four times in five, though small ones can be far off."}, "notes": ["The gradients are for atoms at rest. Vzz is the tensor's principal value of largest size. A coupling is the size of eQVzz/h, for the isotope's tabulated quadrupole moment Q (Stone, IAEA, INDC(NDS)-0833, 2021). A site's number counts its element's sites in the structure's order."], "caution": "Some of these results are doubtful; see the notes after them.", "structure": {"cell": {"a": 5.775, "b": 14.478, "c": 7.718, "beta": 111.1}, "sites": [["La", "2a", 0, 0, 0], ["Mg", "2c", 0, 0, 0.5], ["Mg", "4e", 0.25, 0.25, 0], ["Mg", "8j", 0.1014, 0.3951, 0.2197], ["Mg", "8j", 0.18, 0.1735, 0.357], ["Zn", "2d", 0, 0.5, 0.5]], "relaxed_in": "r²SCAN", "starting_structure": "a calculated one from the Alexandria database"}, "values": {"sites": {"La": {"Vzz_1e21_V_per_m2": 2.36, "asymmetry": 0.04, "Vzz_axis": "at 61° to its shortest bond (to Mg)", "isotope": "139La", "quadrupole_coupling_size_MHz": 11.8, "highest_NQR_line_MHz": 2.52}, "Mg1": {"Vzz_1e21_V_per_m2": 0.48, "asymmetry": 0.52, "isotope": "25Mg", "quadrupole_coupling_size_MHz": 2.3, "highest_NQR_line_MHz": 0.66}, "Mg2": {"Vzz_1e21_V_per_m2": 0.63, "asymmetry": 0.15, "isotope": "25Mg", "quadrupole_coupling_size_MHz": 3.03, "highest_NQR_line_MHz": 0.904}, "Mg3": {"Vzz_1e21_V_per_m2": 0.58, "asymmetry": 0.39, "isotope": "25Mg", "quadrupole_coupling_size_MHz": 2.79, "highest_NQR_line_MHz": 0.812}, "Mg4": {"Vzz_1e21_V_per_m2": 0.43, "asymmetry": 0.65, "isotope": "25Mg", "quadrupole_coupling_size_MHz": 2.05, "highest_NQR_line_MHz": 0.574}, "Zn": {"Vzz_1e21_V_per_m2": 1.42, "asymmetry": 0.92, "isotope": "67Zn", "quadrupole_coupling_size_MHz": 4.2, "highest_NQR_line_MHz": 1.12}}}, "ground_state": {"method": "r²SCAN", "program": "dft", "energy_above_hull_meV_per_atom": 2, "magnetic_order": "none"}, "notes_on_the_results": {"notes": ["At Mg1, Mg2, Mg3, Mg4 and Zn, a coarser mesh of k-points may change the gradient by up to a quarter, or by 0.04 × 10²¹ V/m² where it is small.", "Where the asymmetry is near 1, Vzz's sign and axis say little."]}, "run_times": {"this_property": ["r²SCAN single point with electric field gradients, 2 runs (13 atoms): 14 s (375 k-points) and 23 s (768 k-points) on 16 vCPUs (AMD EPYC)."]}}